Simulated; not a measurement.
{"formula": "TlBeGaCl4", "space_group": "P2_1/m", "property": "relaxed structure and formation energy", "method": {"name": "r²SCAN+rVV10", "program": "our DFT code"}, "notes": ["The values with spin–orbit coupling rest on a further run, with no atom moved. All the others leave it out. In our tests on six compounds, our DFT code and VASP differed by 0.01 eV per atom on average in the coupling's effect on the formation energy.", "The hull is built from a list of measured and predicted phases of these elements, in the same method. Most of those were relaxed by a learned potential and then loosely by DFT, which in a few left the potential's cell as it was.", "Without spin–orbit coupling, which lowers free atoms of Tl, Pb, Bi and Po, the cohesive energy is too high.", "A label such as Cl1 counts that element's sites, in the structure's order.", "The formation energy is relative to hcp Tl, hcp Be, α-Ga and Cl₂ molecules.", "Our list of phases has no other structure of this formula, so none was compared.", "Without spin–orbit coupling, the gap in r²SCAN+rVV10 of a halide of Tl or Pb is typically about 10% too narrow."], "values": {"formation_energy_eV_per_atom": -1.331, "energy_above_hull_meV_per_atom": 52, "cohesive_energy_eV_per_atom": 3.41, "band_gap_eV": 3.34, "gap_is_direct": false, "least_direct_gap_eV": 3.41, "density_g_per_cm3": 4.12, "volume_Å3_per_atom": 24.46, "magnetic_order": "none", "formation_energy_with_spin_orbit_eV_per_atom": -1.303, "band_gap_with_spin_orbit_eV": 3.26, "least_direct_gap_with_spin_orbit_eV": 3.33, "dimensions_of_bonding": 3, "is_polar": false, "nearest_neighbours_Å": {"Be–Cl": 2.01, "Ga–Cl": 2.82, "Tl–Cl": 3.23}, "neighbours": {"Tl": "8 Cl at 3.23 to 3.39 Å [2 more Cl at 4.02 Å]", "Be": "4 Cl (2 at 2.01, 1 at 2.02 and 1 at 2.06 Å) [BeCl₄ tetrahedron]", "Ga": "9 Cl at 2.82 to 3.47 Å", "Cl1": "1 Be at 2.06 Å, 2 Ga at 2.82 and 3.35 Å and 1 Tl at 3.25 Å", "Cl2": "1 Be at 2.02 Å, 1 Ga at 2.89 Å and 3 Tl (1 at 3.31 and 2 at 3.39 Å)", "Cl3": "1 Be at 2.01 Å, 1 Ga at 3.05 Å and 2 Tl at 3.23 and 3.27 Å"}, "shortest_distances_of_other_pairs_Å": {"Be–Ga": 3.5, "Tl–Be": 3.7}, "lowest_mixture_of_other_formulas": [{"formula": "TlBeCl3", "space_group": "C2/m", "share_of_atoms": 0.476, "formation_energy_eV_per_atom": -1.55, "structure_is_from": "OQMD"}, {"formula": "TlGaCl4", "space_group": "Pnma", "share_of_atoms": 0.286, "formation_energy_eV_per_atom": -1.405, "structure_is_from": "the Materials Project"}, {"formula": "BeCl2", "space_group": "I4_1/acd", "share_of_atoms": 0.143, "formation_energy_eV_per_atom": -1.707, "structure_is_from": "the Materials Project"}, {"formula": "Ga", "share_of_atoms": 0.095}], "energy_above_that_mixture_meV_per_atom": 52}, "structure": {"cell": {"a": 6.127, "b": 6.63, "c": 9.114, "beta": 112.37}, "sites": [["Tl", "2e", 0.16, 0.25, 0.4046], ["Be", "2e", 0.6854, 0.25, 0.7809], ["Ga", "2e", 0.3003, 0.25, 0.982], ["Cl", "2e", 0.867, 0.25, 0.0231], ["Cl", "2e", 0.9199, 0.25, 0.6739], ["Cl", "4f", 0.5183, 0.5023, 0.2824]], "relaxed_in": "r²SCAN+rVV10", "before_relaxation": {"source": "a calculated one from the Alexandria database", "space_group": "P2_1/m", "cell": {"a": 6.612, "b": 6.885, "c": 9.064, "beta": 110.24}, "sites": [["Tl", "2e", 0.2093, 0.25, 0.4216], ["Be", "2e", 0.7092, 0.25, 0.7946], ["Ga", "2e", 0.2739, 0.25, 0.9661], ["Cl", "2e", 0.8794, 0.25, 0.0303], ["Cl", "2e", 0.9162, 0.25, 0.6716], ["Cl", "4f", 0.4838, 0.5119, 0.2635]]}}, "notes_on_the_results": {"notes": ["DFT reaches this structure both by itself and after a learned potential has taken the relaxation's first steps. No distortion of lower symmetry was looked for, except any that an order of spins or orbitals brings, so the crystal may be unstable against one.", "Through its 8 Cl, Tl shares faces with 2 Ga, edges with 4 Tl, 3 Be and 2 Ga, and corners with 2 Tl, 2 Be and 5 Ga. Through its 4 Cl, Be shares a face with 1 Ga, edges with 3 Tl and 3 Ga, and corners with 2 Tl. Through its 9 Cl, Ga shares faces with 2 Tl, 1 Be and 2 Ga, edges with 2 Tl, 3 Be and 2 Ga, and corners with 5 Tl and 4 Ga.", "No moments survive from a start with parallel spins.", "The band gap is indirect, from the zone-boundary point k = (0.5, 0, 0) to a point near k = (0.5, 0.33, 0). The least direct gap lies at a point near k = (0.5, 0.29, 0). Here k is in the reciprocal axes of the conventional cell."], "on_the_method": {"known_error": "On compounds with a large volume per atom in our tests, it missed measured formation enthalpies by 0.06 eV per atom and volumes by 1.7% on average. Its competing phases and elements may have used any of our builds. Put on one zero, their energies agreed within 0.13 meV per atom in nine of ten, but about one magnetic run in fifty ended in another state."}}, "run_times": {"relaxation_and_ground_state": ["The learned potential PET-MAD, first guess at the structure, which DFT may not use (14 atoms): 16 s on 4 vCPUs (AMD EPYC).", "Our DFT code, r²SCAN+rVV10 single point, 3 runs (14 atoms, 24 k-points): from 14 s to 37 s (both of those: spin-polarised) on 4 vCPUs (Intel Xeon), summing to 71 s.", "Our DFT code, r²SCAN+rVV10 relaxation, 4 runs (14 atoms): from 8 s (3×3×3 k-mesh, 6 steps) to 20 s (24 k-points, 10 steps) on 16 vCPUs (Intel Xeon), summing to 56 s.", "Our DFT code, r²SCAN+rVV10 single point with band energies, 2 runs (14 atoms, 24 k-points): 8 s (bands at 32 k-points) and 11 s (bands at 76 k-points) on 16 vCPUs (Intel Xeon).", "Our DFT code, r²SCAN+rVV10+SOC single point with band energies (14 atoms, 24 k-points, bands at 16 k-points): 16 s on 16 vCPUs (Intel Xeon).", "Together these used 30 vCPU-minutes."]}}